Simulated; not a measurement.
{"formula": "YbIn3", "space_group": "Pm-3m", "property": "sound speeds, the Debye temperature, and rough estimates of the thermal conductivity", "method": {"name": "Christoffel's equation for sound, starting from the crystal as relaxed in rev-vdW-DF2", "program": "VASP 6.6.1", "run_in": "rev-vdW-DF2", "by_quantity": ["Debye temperature, longitudinal speed of sound, transverse speed of sound: rev-vdW-DF2, from the elastic constants"], "in_general": "The elastic constants, from strained cells in the ground state's own method, give the speeds and the Debye temperature. Cahill's model gives the conductivity of a glass, and Slack's formula a rough one for the crystal, with no scattering calculated and the anharmonicity guessed from Poisson's ratio. In our test on 51 measured crystals, with r²SCAN's elastic constants, Slack's was typically off by a factor of 2.6, either way. The ground state's own program gives the stresses. Our own scripts fit the elastic constants to them, and apply the published formulas."}, "structure": {"cell": {"a": 4.613}, "sites": [["Yb", "1a", 0, 0, 0], ["In", "3c", 0, 0.5, 0.5]], "relaxed_in": "rev-vdW-DF2", "starting_structure": "a measured one from the Crystallography Open Database"}, "values": {"longitudinal_sound_speed_of_a_polycrystal_in_km/s": 3.1, "shear_sound_speed_of_a_polycrystal_in_km/s": 1.81, "Debye_mean_of_the_sound_speeds_in_km/s": 2.0, "highest_sound_speed_in_any_direction_in_km/s": 3.2, "lowest_sound_speed_in_any_direction_in_km/s": 1.63, "acoustic_impedance_of_a_polycrystal_in_MRayl": 27.1, "Debye_temperature_from_the_elastic_constants_in_K": 205, "least_lattice_thermal_conductivity_at_300_K_by_Cahill's_model_in_W/(m_K)": 0.43, "lattice_thermal_conductivity_at_300_K_by_Slack's_formula_in_W/(m_K)": null}, "notes_on_the_results": {"notes": ["Sound, from the elastic constants by VASP's rev-vdW-DF2: in a polycrystal 3.10 km/s lengthwise and 1.81 in shear, from a bulk modulus of 45.9 GPa, a shear modulus of 28.6 GPa and a density of 8.75 g/cm³. Its acoustic impedance is 27.1 MRayl.", "The three waves' speeds in km/s are 2.96, 1.94 and 1.94 along a. Over all directions they range from 1.63 to 3.20.", "Debye temperature: 205 K, from a mean speed of 2.00 km/s, which is over the single crystal's directions and weights the slowest waves most.", "Cahill's model gives 0.43 W/(m K) at 300 K for the conductivity that its lattice would have as a glass, which is roughly the least that it could have.", "In rev-vdW-DF2 it is a metal, whose electrons carry and scatter heat, so Slack's estimate is left out."]}, "run_times": {"this_calculation": ["The learned potential PET-OMat, finite-difference Hessian to precondition DFT's relaxation, 2 runs (4 atoms): 1 s each on 4 vCPUs (Intel Xeon).", "VASP, rev-vdW-DF2 relaxation in a fixed cell for the elastic constants, 2 runs (4 atoms, 16×16×16 k-mesh, 1 step): 7.1 to 10 min each on 16 vCPUs (AMD EPYC).", "Together these used 4.7 vCPU-hours."]}}